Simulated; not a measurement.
{"formula": "LaGa2Al4", "space_group": "Cmmm", "property": "Bader charges", "method": {"name": "r²SCAN, with Bader's analysis of the density", "program": "our DFT code", "known_error": "In our tests on over 100 crystals, our DFT code's and VASP's mean charges of an element differed by 0.01 e in the median, and by about 0.3 e at most, in perchlorates, where our DFT code's match a calculation with all the electrons."}, "notes": ["A Bader charge is not an oxidation state: in a salt it's usually smaller, and in an alloy it also counts how the atoms share the space.", "Our own script averages the atoms' charges, and gives any maximum of the density on a bond between two like atoms of a non-metal or metalloid to those atoms.", "Electrons between the atoms, as in an electride, count as an atom's unless the density has a maximum there."], "structure": {"cell": {"a": 4.235, "b": 15.039, "c": 4.217}, "sites": [["La", "2a", 0, 0, 0], ["Ga", "4j", 0, 0.4161, 0.5], ["Al", "4i", 0, 0.3098, 0], ["Al", "4j", 0, 0.1862, 0.5]], "relaxed_in": "r²SCAN", "starting_structure": "a calculated one from the Alexandria database"}, "values": {"mean_charges_e": {"La": 1.37, "Ga": -1.58, "Al": 0.45}, "mean_basin_volumes_Å3": {"La": 23.1, "Ga": 25.2, "Al": 15.2}}, "ground_state": {"method": "r²SCAN", "program": "our DFT code", "energy_above_hull_meV_per_atom": 75, "magnetic_order": "none"}, "run_times": {"this_property": ["Our DFT code, r²SCAN single point with Bader charges (7 atoms, 672 k-points): 18 s on 4 vCPUs (AMD EPYC)."]}}